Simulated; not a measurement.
{"formula": "OsSi", "space_group": "P2_13", "property": "surface energy and band edges", "of": {"face": "(1 1 1)", "terminations": ["Os, with 3 Si at 0.57 Å beneath it as cut", "Si, with 3 Os at 1.01 Å beneath it as cut"]}, "method": {"name": "r²SCAN on a slab, with HSE06 for the band edges that are marked so", "program": "dft", "known_error": "In our tests on ten faces, ionisation energies were on average 0.4 eV off in HSE06 and 0.8 in r²SCAN, and up to 1.1 and 1.7 too low (MgO), and seven faces' affinities 0.3 and 0.4 eV off on average, and up to 0.9 and 1.2; the surface energy is untested."}, "notes": ["The band edges given are the crystal's own.", "The surface stress is rough: in our test on one face of a metal, it went from 0.8 to 1.9 N/m with the mesh and the thickness.", "The slab's two sides differ, so its energy and stress are their means, and any pair of numbers is in the order of the terminations.", "The slab is bare and stoichiometric. A learned potential (PET-OMat) chose its cut and starting positions, from which r²SCAN relaxed it, with its middle held. A reconstruction may have been missed.", "The remaining notes are on the crystal's structure and ground state.", "In an intermetallic compound, boride, carbide or silicide of a transition metal, the gap in r²SCAN can be too wide as well as too narrow.", "With spin–orbit coupling a gap in r²SCAN is usually too narrow, so it needn't be nearer the real one than the gap without."], "caution": "Some of these results are doubtful; see the notes after them.", "values": {"mean_surface_energy_J_per_m2": 2.53, "ionisation_energy_eV": [4.83, 5.3], "electron_affinity_eV": [4.21, 4.69], "ionisation_energy_hse06_eV": [4.94, 5.44], "electron_affinity_hse06_eV": [3.8, 4.3], "work_function_eV": [4.72, 5.19], "mean_tensile_surface_stress_averaged_over_directions_N_per_m": 2.4, "outer_atoms_move_out_from_slab_middle_A": [{"Os": -0.2}, {"Si": -0.24}]}, "structure": {"cell": {"a": 4.758}, "sites": [["Os", "4a", 0.1264, 0.1264, 0.1264], ["Si", "4a", 0.4145, 0.4145, 0.4145]], "relaxed_in": "r²SCAN", "starting_structure": "a measured one from the Crystallography Open Database", "slab": {"atoms": 48, "thickness_A": 16.5, "surface_cell": {"a": 6.73, "b": 6.73, "gamma": 60.0}}}, "ground_state": {"method": "r²SCAN", "program": "dft", "energy_above_hull_meV_per_atom": 0, "magnetic_order": "none"}, "notes_on_the_results": {"notes": ["The slab has no gap, because its faces have states of their own or charge passes between them. Moments or a larger reconstruction could open a gap and lower the energy.", "The band edges in HSE06 rest on its gap for the crystal, of 1.14 eV. In our tests on eight semiconductors of Ru or Ir, HSE06's gaps were 0.3 eV wider than measured on average, and r²SCAN's were the nearer in six.", "HSE06 was run on a mesh that is coarse for a slab with no gap, so its band edges are less sure.", "The cut breaks 30.6 Os–Si (2.41 to 2.77 Å) bonds per nm², besides 15.3 Os–Os (2.91 Å) contacts, for the two new faces together.", "The values leave out spin–orbit coupling, which takes the crystal's gap from 0.61 to 0.29 eV, and can move both band edges.", "Another cut of this face gives 2.52 J/m², as the mean of its two sides."]}, "run_times": {"this_property": ["The learned potential PET-OMat, first guess at the structure, which DFT may not use (8 atoms): 10 s on 4 vCPUs (Intel Xeon).", "The learned potential PET-OMat, screening and relaxations of candidate slabs, 3 runs (at most 128 atoms): from 25 s (1 face) to 3.4 min (8 faces) on 16 vCPUs (AMD EPYC), summing to 4.7 min.", "r²SCAN relaxation in a fixed cell (32 atoms, 20 k-points, cell with vacuum, 7 steps): 7.2 min on 4 vCPUs (AMD EPYC 7R43).", "r²SCAN relaxation in a fixed cell (32 atoms, 48 k-points, cell with vacuum, 5 steps): 71 s on 16 vCPUs (AMD EPYC).", "r²SCAN single point, 4 runs: from 46 s (8 atoms, 2,160 k-points) to 2.5 min (32 atoms, 108 k-points, cell with vacuum) on 4 vCPUs, summing to 6.5 min.", "r²SCAN relaxation in a fixed cell, 10 runs (cell with vacuum): from 18 s (32 atoms, 16 k-points, 8 steps) to 8.5 min (96 atoms, 24 k-points, 8 steps) on 16 vCPUs (Intel Xeon), summing to 19 min.", "r²SCAN single point, 13 runs: from 23 s (48 atoms, 25 k-points, cell with vacuum) to 7.5 min (96 atoms, 45 k-points, cell with vacuum) on 16 vCPUs (Intel Xeon), summing to 28 min.", "r²SCAN single point, 5 runs: from 21 s (8 atoms, 325 k-points) to 56 s (16 atoms, 195 k-points) on 4 vCPUs (Intel Xeon), summing to 3.1 min.", "HSE06 single point with band energies (8 atoms, 128 k-points, bands at 3 k-points): 14 s on 16 vCPUs (AMD EPYC).", "r²SCAN single point with band energies, 2 runs (8 atoms, bands at 1 k-point): 5 s (128 k-points) and 6 s (250 k-points) on 4 vCPUs (Intel Xeon).", "HSE06 single point, 4 runs (cell with vacuum): from 1.7 min (24 atoms, 25 k-points) to 6.7 min (64 atoms, 6 k-points) on 16 vCPUs (Intel Xeon), summing to 13 min.", "Together these used 19 vCPU-hours.", "These runs were for 4 cuts of its faces together."]}}